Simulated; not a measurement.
{"formula": "SrErCuS3", "space_group": "Cmcm", "property": "phonon spectrum", "method": {"name": "harmonic phonons by finite displacements in r²SCAN", "program": "Our DFT code for the forces and phonopy 4.13 for the interpolation, with our own scripts for the force constants and sums", "known_error": "In our tests of r²SCAN, 11 of 136 crystals with a measured structure had an imaginary mode, and in 7 crystals whose lowest mode was at 20i to 73i cm⁻¹, VASP's lay within 9 cm⁻¹ of it."}, "notes": ["The force constants are from frozen waves at 6 distinct wavevectors, on a superlattice that is at least 7 Å across.", "The LO–TO splitting is from Born charges and ε∞ found by perturbation theory in our DFT code with r²SCAN.", "The zone's boundary is listed only where a wave doubles the cell.", "The dispersion's lines are in the reciprocal axes of the conventional cell, and run from Γ up to the wave that doubles the primitive cell. A point with * is interpolated, which is least sure for the lowest branches, and can make a real mode imaginary. At ζ = 0 the longitudinal modes have their shift for that direction. On a superlattice under 10 Å across, a low mode with * can be off by half or more, as one was in our test of HfVGe.", "A negative frequency is an imaginary one.", "Wavevectors q are in the reciprocal axes of the conventional cell. After ≡ comes the shortest equivalent one.", "Our tests of these vibrations against measurement had no crystal with a partly filled 4f shell in the core.", "The remaining notes are on the crystal's structure and ground state.", "Er is calculated as trivalent, with its 4f electrons held in the core, so their moment and levels are left out. Its PAW file is pslibrary's, regenerated with an added f projector that was set by agreement with VASP.", "r²SCAN puts Cu's and Ag's filled d levels too high, so such a compound's gap is typically 0.6 to 1.1 eV too narrow, and can close."], "caution": "Some of these results are doubtful; see the notes after them.", "structure": {"cell": {"a": 3.91, "b": 12.998, "c": 10.105}, "sites": [["Sr", "4c", 0, 0.2517, 0.25], ["Er", "4a", 0, 0, 0], ["Cu", "4c", 0, 0.5277, 0.25], ["S", "4c", 0, 0.9249, 0.25], ["S", "8f", 0, 0.3646, 0.5675]], "relaxed_in": "r²SCAN", "starting_structure": "a measured one from the Crystallography Open Database"}, "values": {"has_imaginary_modes": true, "most_imaginary_frequency_cm-1": -19, "most_imaginary_at": "q = (1, 0, 0) ≡ (0, 1, 0)", "highest_frequency_cm-1": 310, "optical_frequencies_at_gamma_cm-1": [55, 66, 75, 80, 80, 85, 102, 103, 104, 107, 114, 114, 127, 131, 137, 190, 194, 202, 220, 221, 235, 238, 238, 239, 244, 246, 270, 271, 275, 278, 281, 302, 309], "frequencies_at_zone_boundary_cm-1": {"q = (1, 0, 0) ≡ (0, 1, 0)": [-19, 50, 54, 68, 68, 78, 79, 82, 85, 90, 97, 101, 107, 111, 114, 124, 137, 155, 194, 195, 204, 215, 216, 231, 236, 239, 246, 246, 248, 257, 285, 285, 290, 294, 303, 308], "q = (0, 0, 1/2)": [26, 26, 42, 42, 70, 70, 83, 83, 95, 95, 103, 103, 108, 108, 125, 125, 132, 132, 192, 192, 220, 220, 229, 229, 245, 245, 251, 251, 255, 255, 278, 278, 292, 292, 308, 308], "q = (1, 0, 1/2) ≡ (0, 1, 1/2)": [45, 45, 61, 61, 75, 75, 81, 81, 93, 93, 99, 99, 102, 102, 113, 113, 145, 145, 194, 194, 216, 216, 225, 225, 238, 238, 247, 247, 253, 253, 287, 287, 289, 289, 308, 308], "q = (1/2, 1/2, 0)": [60, 61, 75, 80, 88, 91, 94, 102, 102, 104, 106, 109, 113, 115, 128, 128, 151, 166, 215, 215, 224, 234, 237, 246, 248, 248, 253, 253, 262, 263, 267, 271, 285, 291, 298, 305], "q = (1/2, 1/2, 1/2)": [62, 62, 81, 81, 91, 91, 99, 99, 103, 103, 105, 105, 113, 113, 126, 126, 159, 159, 214, 214, 228, 228, 241, 241, 250, 250, 258, 258, 262, 262, 266, 266, 293, 293, 297, 297]}, "dispersion_cm-1": {"(ζ, 0, 0)": {"ζ = 0": [0, 0, 0, 55, 66, 75, 80, 80, 86, 102, 103, 104, 107, 114, 114, 127, 131, 137, 190, 202, 219, 221, 235, 238, 238, 239, 243, 244, 271, 271, 275, 278, 281, 291, 302, 309], "ζ = 1/2*": [60, 62, 75, 80, 88, 93, 94, 100, 102, 103, 106, 108, 112, 120, 123, 128, 159, 160, 215, 215, 225, 234, 239, 241, 248, 251, 251, 253, 263, 264, 265, 268, 287, 292, 297, 305], "ζ = 1": [-19, 50, 54, 68, 68, 78, 79, 82, 85, 90, 97, 101, 107, 111, 114, 124, 137, 155, 194, 195, 204, 215, 216, 231, 236, 239, 246, 246, 248, 257, 285, 285, 290, 294, 303, 308]}, "(0, ζ, 0)": {"ζ = 0": [0, 0, 0, 55, 66, 75, 80, 80, 85, 102, 103, 104, 108, 114, 114, 127, 131, 157, 190, 194, 202, 219, 221, 235, 238, 239, 244, 246, 270, 271, 275, 278, 280, 300, 302, 309], "ζ = 1/2*": [5, 36, 51, 52, 67, 71, 77, 79, 84, 100, 103, 105, 107, 114, 114, 118, 145, 150, 193, 193, 203, 218, 219, 233, 237, 242, 245, 248, 251, 265, 281, 284, 286, 296, 303, 309], "ζ = 1": [-19, 50, 54, 68, 68, 78, 79, 82, 85, 90, 97, 101, 107, 111, 114, 124, 137, 155, 194, 195, 204, 215, 216, 231, 236, 239, 246, 246, 248, 257, 285, 285, 290, 294, 303, 308]}, "(0, 0, ζ)": {"ζ = 0": [0, 0, 0, 59, 66, 75, 80, 80, 85, 103, 104, 106, 107, 114, 122, 127, 131, 137, 190, 194, 219, 221, 231, 235, 238, 239, 244, 246, 265, 271, 271, 278, 281, 302, 303, 309], "ζ = 1/4*": [8, 22, 35, 51, 58, 79, 79, 85, 86, 103, 104, 107, 107, 109, 123, 129, 129, 135, 191, 193, 220, 221, 229, 231, 243, 244, 245, 246, 260, 264, 274, 279, 285, 298, 306, 309], "ζ = 1/2": [26, 26, 42, 42, 70, 70, 83, 83, 95, 95, 103, 103, 108, 108, 125, 125, 132, 132, 192, 192, 220, 220, 229, 229, 245, 245, 251, 251, 255, 255, 278, 278, 292, 292, 308, 308]}}, "density_of_states": {"bin_width_cm-1": 20, "percent_of_modes": [0, 1, 3, 8, 12, 17, 6, 3, 0, 1, 6, 10, 13, 8, 9, 3], "percent_imaginary": "<0.1"}, "mean_frequency_cm-1": null, "zero_point_energy_meV_per_atom": null, "vibrational_entropy_J_per_K_mol_atoms": null, "isochoric_heat_capacity_J_per_K_mol_atoms": null}, "ground_state": {"method": "r²SCAN", "program": "our DFT code", "energy_above_hull_meV_per_atom": 0, "magnetic_order_without_4f_moments": "none"}, "notes_on_the_results": {"notes": ["There are imaginary modes at 1 of the 6 wavevectors that were calculated. The lowest calculated mode is 19i cm⁻¹ at the zone-boundary point q = (1, 0, 0) ≡ (0, 1, 0). It has 37% of its kinetic energy on Er, 33% on Sr and 21% on S, and moves the atoms mostly along c. Sr moves furthest. So the crystal would probably distort at 0 K, unless zero-point motion prevents it. Heat can make such a structure stable, which harmonic phonons can't show.", "The optical frequencies at Γ are without the shift of the longitudinal modes, which takes none above the highest.", "The sums over the modes don't count as values, since they need every mode to be real. With every imaginary mode taken as a real one of the same size, the sums over the zone give a mean frequency of 176 cm⁻¹, a zero-point energy of 32.7 meV per atom, and at 298 K an entropy of 33.4 and a heat capacity of 23.2 J/(K·mol of atoms). The lowest gap in the spectrum runs from 166 to 190 cm⁻¹."]}, "run_times": {"this_property": ["Our DFT code, r²SCAN single point, 15 runs (12 atoms, 96 k-points): 27 to 44 s each on 4 vCPUs (AMD EPYC), summing to 9.5 min.", "Our DFT code, r²SCAN single point, 41 runs (24 atoms, 48 k-points): 22 to 38 s each on 16 vCPUs, summing to 19 min.", "Our DFT code, r²SCAN DFPT permittivity and Born charges with their ground state (12 atoms, 81 k-points, 160-point k-mesh for the field's response in a reduced basis, 336-point k-mesh for the sum of the electric susceptibility): 2.0 min on 16 vCPUs (AMD EPYC).", "phonopy, phonon spectrum and thermal properties from given force constants (12 atoms): 4 s on 4 vCPUs (AMD EPYC).", "phonopy, phonon density of states from given force constants (12 atoms): 2 s on 4 vCPUs (AMD EPYC).", "phonopy, phonon dispersion from given force constants (12 atoms): 2 s on 4 vCPUs (AMD EPYC).", "Together these used 6.4 vCPU-hours."]}}